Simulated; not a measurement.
{"formula": "YSc3O6", "space_group": "Ia-3", "property": "point defect", "of": {"defect": "N on O's site"}, "method": {"name": "r²SCAN supercell at one k-point, searched from several starting structures in PBEsol, relaxed in VASP, given its energies by single points in our DFT code, corrected for its size, and set against HSE06's band edges, with VASP's changes of energy in a larger supercell of 160 atoms", "program": "VASP 6.6.1 for the supercells' structures, with our DFT code for their energies, our DFT code for the band edges and the permittivity, and pydefect 0.10.1 for the correction", "known_error": "Twenty-four acceptors' levels were 0.26 eV from measured ones on average, and mostly too deep; formation energies were 0.5 eV off for Schottky and Frenkel pairs, nearly all in halides, and a like calculation of neutral oxygen vacancies was 0.8 eV off; those tests had no larger supercell, with which 21 acceptors' error fell from 0.22 to 0.16 eV. All those tests but the oxygen vacancies' had VASP's energies for the supercells, and not our DFT code's. The cells weren't relaxed again in our DFT code, which would usually change the energies only slightly. A capture's relaxation and emission peak are more sensitive to that."}, "notes": ["The remaining notes are on the crystal's structure and ground state.", "The gap in r²SCAN is typically 20 to 30% too narrow, by our tests."], "caution": "Some of these results are doubtful; see the notes after them.", "structure": {"cell": {"a": 10.032}, "sites": [["Y", "8a", 0, 0, 0], ["Sc", "24d", 0.2804, 0, 0.25], ["O", "48e", 0.1022, 0.1484, 0.6318]], "relaxed_in": "r²SCAN", "starting_structure": "an ordered model of a disordered alloy, made by putting other elements into a structure from the Materials Project or the Crystallography Open Database and relaxing it with the learned potential PET-OMat"}, "values": {"host_band_gap_eV": 5.41, "stable_charges": [3, 2, 0, -1], "further_charges_may_be_stable": true, "transition_levels": [{"charges": "+3/+2", "above_valence_band_eV": 0.5, "below_conduction_band_eV": 4.91}, {"charges": "+2/0", "above_valence_band_eV": 1.72, "below_conduction_band_eV": 3.69}, {"charges": "0/-1", "above_valence_band_eV": 2.15, "below_conduction_band_eV": 3.26}], "formation_energy_with_fermi_level_at_valence_band_top_eV": {"+3": -1.56, "+2": -1.06, "+1": 0.68, "0": 2.39, "-1": 4.54}, "formation_energy_with_fermi_level_in_mid_gap_eV": 1.83, "growth_for_these_energies": {"favours_the_defect": "most", "chemical_potentials_from_elements_at_0_K_eV": {"N": -1.03, "O": -4.21}, "in_equilibrium_with": ["the phases into which the crystal would decompose, in its place", "N₂ gas at 1000 K and 1 bar", "solid Sc₂O₃ from the Materials Project", "solid ScN from the Materials Project"]}, "unpaired_electrons": {"+3": null, "+2": 1, "0": 1, "-1": 0}, "capture_of_a_carrier": {"charge_before": 0, "captures": "electron", "zero_phonon_line_eV": 3.26, "relaxation_energy_eV": null, "mean_phonon_energy_meV": null, "huang_rhys_factor": null, "classical_barrier_to_nonradiative_capture_eV": null, "emission_peak_if_radiative_eV": null, "emission_width_at_300_K_eV": null}}, "ground_state": {"method": "r²SCAN", "program": "our DFT code", "energy_above_hull_meV_per_atom": 33, "magnetic_order": "none"}, "notes_on_the_results": {"notes": ["Charges from +3 to −1 were calculated, in a supercell of 80 atoms whose images lie 10.0 Å apart. There, at one mean-value k-point, away from Γ, VASP relaxed 36 defect structures with PBEsol, and then, with r²SCAN, the best at each charge that the defect held. A relaxation stops, often at its first step in the second functional, once it is predicted to gain under 4 meV more in the first or 8 meV in the second, and that gain is counted. One that runs out of steps may have up to 50 meV left. The size correction (after Kumagai and Oba) uses a static permittivity of 17.1.", "Aligned by the mean electrostatic potential, HSE06's valence-band top lies 0.69 eV below r²SCAN's, and its conduction-band bottom 0.54 eV above r²SCAN's, whose gap is 4.19 eV with the supercell's settings. Unless it is said below, a deep level stays put while those edges move, so its depth changes by that edge's shift.", "The formation energies and levels are from single points in our DFT code with r²SCAN, at the same k-point, on the structures that VASP relaxed: the perfect cell's and the defect's at charges of +3, +2, +1, 0 and −1. The elements' energies are our DFT code's too, as the chemical potentials are. The structures, the spins, the orbitals that decide which states count, the changes in the larger supercell and the relaxation that follows a capture are VASP's. So are r²SCAN's own gap and band edges above, and the energy by which the perfect crystal traps a carrier, which therefore compares only roughly with the energies here.", "With r²SCAN, VASP also relaxed the states that are stable or nearly so in a larger supercell, of 160 atoms whose images lie 14.2 Å apart, and corrected them likewise. That changed their energies by +0.05 eV at +3, +0.03 eV at +2, −0.01 eV at +1, 0.00 eV at 0 and +0.01 eV at −1. The results include those changes, while the structures, the relaxation that follows a capture and any other state's energy are the first cell's. Counting from the valence-band top, the first cell alone gave (+3/+2) at 0.53 eV; (+2/0) at 1.74 eV; (0/−1) at 2.13 eV.", "The level (+2/0) takes more than one electron at once, but there the charge +1 lies 0.01 eV higher, so near that a negative U isn't shown.", "At a charge of −1, it has 3 Sc at 2.03 to 2.15 Å and 1 Y at 2.22 Å, where O had 3 Sc at 2.08 to 2.24 Å and 1 Y at 2.24 Å. At a charge of 0, with one unpaired electron and 66% of the atoms' spin on one N, it has 3 Sc at 2.10 to 2.32 Å and 1 Y at 2.30 Å, where O had 3 Sc at 2.08 to 2.24 Å and 1 Y at 2.24 Å. At a charge of +2, with one unpaired electron and 84% of the atoms' spin on one N and one O, it has 1 O at 1.37 Å and 1 Sc at 2.11 Å, where O had 3 Sc at 2.08 to 2.24 Å and 1 Y at 2.24 Å (of which 1 Y is now 2.48 Å away and 2 Sc are now 2.38 to 3.18 Å away), and lies 0.8 Å off the site, and one O atom has moved 0.8 Å towards the defect's site. At a charge of +3, it has 2 O at 1.45 to 1.51 Å and 2 Sc at 2.07 to 2.31 Å, where O had 3 Sc at 2.08 to 2.24 Å and 1 Y at 2.24 Å (of which 1 Y is now 2.65 Å away and 1 Sc is now 3.81 Å away), and lies 1.5 Å off the site.", "These energies put the crystal 33 meV per atom above its competing phases of other formulas, so it is taken as level with them, which narrows the chemical potentials' range or fixes them.", "At a charge of 0 the defect can capture an electron from the conduction-band bottom, which frees 3.26 eV. The energy that the atoms then give to phonons is too sensitive to the small forces that were left on the initial structure, so it isn't given, and nor is what follows from it. Any error in HSE06's gap passes into these energies.", "The spin isn't settled, since in the first supercell, with two unpaired electrons the charge of +3 lies only about 0.04 eV higher than with none.", "N₂ and O₂ are taken as no richer than at 1000 K and 1 bar, and all else is at 0 K. With the Fermi level less than 0.53 eV above the valence-band top, or less than 0.87 eV below the conduction-band bottom, its energy is below zero, so it would form until it had pushed the Fermi level back.", "The level (+3/+2) lies inside r²SCAN's own valence band, and would leave the gap if it moved with that edge to HSE06's. By this method, the last hole at a charge of +3 is bound hardly more deeply, if at all, than one that traps itself in the perfect crystal, which gains 0.48 eV with its self-interaction avoided. So it may belong or pass to the host, and that charge may not be stable. Each charge's spin was chosen at a k-point that splits degenerate levels, and in PBEsol unless another came close there, so a higher one may be the true one. Only the nearest neighbours are listed, so longer bonds may be left out. HSE06 often makes so wide a gap too narrow, by a few tenths of an eV or, in the widest, by over 2 eV, so levels may lie further from one edge or both than is given, and one just inside the true gap may be missed. The edges' error also passes into the formation energies of charged states, and of those with a shallow or localised carrier."]}, "run_times": {"this_property": ["Our DFT code, r²SCAN single point (40 atoms, 3×3×3 k-mesh): 6 s on 16 vCPUs (AMD EPYC).", "Our DFT code, r²SCAN single point, 6 runs (80 atoms, 1 k-point): from 21 s (charged cell) to 1.9 min (spin-polarised, charged cell) on 4 vCPUs (Intel Xeon), summing to 5.2 min.", "Our DFT code, HSE06 single point with band energies (40 atoms, 3×3×3 k-mesh, bands at 4 k-points): 2.9 min on 16 vCPUs (AMD EPYC).", "Our DFT code, r²SCAN single point with band energies (40 atoms, 32 k-points, bands at 4 k-points): 40 s on 4 vCPUs (Intel Xeon Platinum 8259CL).", "Our DFT code, r²SCAN DFPT Γ-point phonons, permittivity and Born charges with their ground state (40 atoms, 3×3×3 k-mesh, further k-points of its own for the field's response): 1.7 min on 16 vCPUs (AMD EPYC).", "pydefect, finite-size charge corrections, 44 runs: 2 to 3 s each on 4 vCPUs, summing to 1.9 min.", "Its runs, timed or not, include those on the perfect crystal, and any on an element, but not those behind its hull of competing phases."]}}